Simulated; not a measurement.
{"formula": "Ta3SeIBr6", "space_group": "P3m1", "property": "band gap", "method": {"name": "HSE06, without phonons or spin–orbit coupling, but for the values that name the coupling", "program": "dft", "known_error": "We have no test on such crystals, and in our tests on other compounds of early transition metals HSE06 was usually wider than the measured gap, mostly an edge of absorption, by 0.4 to 1.0 eV."}, "notes": ["The change that spin–orbit coupling makes to the gap is from HSE06 made self-consistent with it."], "structure": {"cell": {"a": 7.191, "c": 6.487}, "sites": [["Ta", "3d", 0.133, 0.867, 0], ["Se", "1a", 0, 0, 0.294], ["I", "1b", "1/3", "2/3", 0.753], ["Br", "3d", 0.501, 0.499, 0.2149], ["Br", "3d", 0.8322, 0.1678, 0.7409]], "relaxed_in": "r²SCAN+rVV10", "starting_structure": "a calculated one, made by putting other elements into a structure from the Materials Project or the Crystallography Open Database and relaxing it with the learned potential PET-OMat"}, "values": {"band_gap_eV": 1.52, "gap_type": "direct", "valence_top_at": "M", "conduction_bottom_at": "M", "least_direct_gap_eV": 1.52, "band_gap_with_spin_orbit_eV": 1.53, "least_direct_gap_with_spin_orbit_eV": 1.53}, "ground_state": {"method": "r²SCAN+rVV10", "program": "dft", "energy_above_hull_meV_per_atom": 2, "band_gap_eV": 0.95, "band_gap_with_spin_orbit_eV": 0.95, "magnetic_order": "none"}, "run_times": {"this_property": ["HSE06 single point with band energies, 2 runs (11 atoms): 21 s (18 k-points, bands at 1 k-point) and 47 s (80 k-points, bands at 5 k-points) on 16 vCPUs.", "HSE06+SOC single point with band energies (11 atoms, 18 k-points, bands at 1 k-point): 2.8 min on 16 vCPUs (Intel Xeon).", "Together these used 63 vCPU-minutes."]}}